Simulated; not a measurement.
{"material": "amorphous Be₂Ga₂O₅ on InP", "family": "amorphous insulators on silicon, germanium and other cubic channels", "design": {"channel": "InP", "host": "Be", "guest": "Ga", "share": 0.5, "nitrogen": 0}, "what": "band alignment of amorphous Be₂Ga₂O₅ and InP(001), as the mean of 10 stacks", "method": "A stack is periodic, with two abrupt interfaces on InP(001), and has no native oxide, interlayer, hydrogen or fixed charge. Both of the channel's faces end in In. The insulator has just enough extra anions to take the electrons of the faces' cut bonds. The insulator was melted and quenched between the faces by the learned potential PET-MAD, with every mass set to 25 u, under restraints that keep the channel whole, its back bonds free of anions, the anions apart and the film unpolarised. Then r²SCAN relaxed it for up to about eight steps at one k-point, with the channel's inner planes held, and lined up the two sides by the potentials at their atoms. The insulator's edges are medians over 6 cells of the glass alone, which PET-MAD quenched and r²SCAN relaxed. They are from PBE0 with 1/ε∞ of exact exchange, in one snapshot of PET-MAD's zero-point and 300 K vibrations. The channel's edges are HSE06's at r²SCAN's lattice, with the valence edge raised as spin–orbit coupling raises r²SCAN's. The code is our DFT code, but for the channel's lattice and spin–orbit shift and the glass's ε∞, which are VASP's. The optical permittivity is from r²SCAN in VASP.", "check_against_measurements": {"summary": "This method failed its check, against internal photoemission from one group on 12 channels and photoemission from seven groups on silicon. Between channels, a change in the insulator's conduction edge over the channel's valence edge was 0.68 eV off (root mean square), where 0.5 was allowed and predicting no change gives 0.70. A change of insulator was 0.69 eV off for electrons, against 0.64, and 0.87 for holes, against 0.92. Without silica, both were about twice as far off as predicting no change. Against internal photoemission, the conduction edges of insulators other than silica lay 0.5 eV too low on silicon, on average, and 0.5 eV too high on germanium. Barriers for holes were 0.7 eV too high on average, and Al₂O₃'s and HfO₂'s on silicon 0.9 to 2.3 eV too high. Nine of the alloy channels weren't compared, SiGe among them. The channel's gap, which the barrier for electrons subtracts, is unchecked, as are the density, the permittivity and the bonds.", "properties": {}}, "caveats": ["The potential feels no long-range field, and it sets where the ions near the interface end up, and so the interface's dipole. Melting eight pairs again in r²SCAN moved their mean barriers by up to 0.7 eV, and the standard errors leave that out.", "A stack has a gap if r²SCAN gives it over 0.3 eV at its one k-point. The others are averaged in, and the mean is unsound if they are the majority.", "By our own rule, a cell is partly crystallised if its cations' strongest Bragg peak is over half a perfect crystal's. Glassy ones have 0.15 to 0.4 of it, and some lie between.", "The hybrid's gaps of these glasses can miss those of real films by about 2 eV either way. Silica's is 9.9 eV against a measured 8.9 (Afanas'ev and Stesmans, 2000)."], "percent_of_stacks_with_a_gap": 100.0, "channel_gap_ev": 1.329, "values": {"electron_barrier_ev": 1.495, "hole_barrier_ev": 3.135, "insulator_gap_ev": 5.959, "density_g_cm3": 3.87, "optical_permittivity": 2.958}, "standard_errors_of_sampling": {"electron_barrier_ev": 0.107, "hole_barrier_ev": 0.132, "insulator_gap_ev": 0.09, "density_g_cm3": 0.062, "optical_permittivity": 0.034}, "standard_deviation_between_stacks_ev": 0.334, "with_the_glass_edges_from": {"r2scan": {"electron_barrier_ev": 0.632, "hole_barrier_ev": 1.441}, "hse06": {"electron_barrier_ev": 0.981, "hole_barrier_ev": 2.273}, "dielectric_dependent_pbe0_at_rest": {"electron_barrier_ev": 1.609, "hole_barrier_ev": 3.246}}, "partly_crystallised_but_counted_with_the_rest": {"stacks": "0 of 10", "cells_of_the_glass": "0 of 6"}, "definitions": "The barrier for holes is the channel's valence edge less the insulator's, and that for electrons is the insulator's conduction edge less the channel's. By our own rule, the glass's valence edge passes over one filled level for every 20 anions, which in oxides usually puts it 0.2 to 0.7 eV under the highest, and with nitrogen can put it further. Its conduction edge passes over up to as many empty levels that are spread over fewer than ten atoms.", "run_times": ["r²SCAN and HSE06 on the channel's crystal in our DFT code (8 atoms): 28 s on 16 vCPUs (AMD EPYC).", "melt, quench and vibrations of the glass with PET-MAD, 6 runs (135 atoms): 3,420 to 3,479 s each on 4 vCPUs (AMD EPYC).", "r²SCAN relaxation of the glass in our DFT code, 6 runs (135 atoms): 154 to 451 s each on 16 vCPUs (AMD EPYC).", "levels of the glass in our DFT code, once with HSE06 and twice with dielectric-dependent PBE0, 6 runs (135 atoms): 289 to 646 s each on 16 vCPUs (AMD EPYC, Intel Xeon).", "melt and quench of the insulator on the channel with PET-MAD, 10 runs (289 atoms): 1,224 to 2,544 s each on 16 vCPUs (AMD EPYC).", "r²SCAN relaxation of the stack in our DFT code, 10 runs (289 atoms): 226 to 557 s each on 16 vCPUs (AMD EPYC, Intel Xeon)."]}